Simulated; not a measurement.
{"formula": "Ca3IrGa2", "space_group": "Pnma", "property": "plasma frequency and Fermi velocity", "method": {"name": "r²SCAN", "program": "The DFT code and BoltzTraP2 26.3.1", "known_error": "In our tests on 28 metals, its plasma frequencies missed the measured ones by 13% in the median and were mostly too high, most of all in the magnets Fe and FeSn, at 1.7 and 2.6 times the measured."}, "notes": ["BoltzTraP2 interpolated the bands from 1092 irreducible k-points. The sums over the Fermi surface are at 300 K, without spin–orbit coupling. The plasma frequency is Drude's, unscreened. All electrons are taken to have one mean free path λ, which isn't calculated. Correlations that make electrons heavier are left out."], "structure": {"cell": {"a": 11.926, "b": 4.213, "c": 12.332}, "sites": [["Ca", "4c", 0.0605, 0.25, 0.1193], ["Ca", "4c", 0.215, 0.25, 0.7898], ["Ca", "4c", 0.3872, 0.25, 0.0465], ["Ir", "4c", 0.1234, 0.25, 0.3613], ["Ga", "4c", 0.2948, 0.25, 0.4809], ["Ga", "4c", 0.4701, 0.25, 0.8086]], "relaxed_in": "r²SCAN", "starting_structure": "a calculated one from the Alexandria database"}, "values": {"plasma_frequency_eV": 2.88, "rms_fermi_velocity_1e5_m_per_s": 3.61, "resistivity_times_mean_free_path_1e-16_ohm_m2": 24.1, "lowest_plasma_frequency_eV": 1.43, "highest_plasma_frequency_eV": 4.48, "resistivity_times_mean_free_path_along_best_axis_1e-16_ohm_m2": 10.9, "resistivity_times_mean_free_path_along_worst_axis_1e-16_ohm_m2": 70.9}, "ground_state": {"method": "r²SCAN", "program": "dft", "energy_above_hull_meV_per_atom": 32, "magnetic_order": "none"}, "notes_on_the_results": {"notes": ["The plasma frequency is 4.48 eV along b, 1.67 along c and 1.43 along a, with a root mean square of 2.88. On their own k-mesh, these sums have 0.63 states per eV and atom at the Fermi level.", "The resistivity times λ is 10.9 × 10⁻¹⁶ Ω m² along b, 54.0 along c and 70.9 along a, with a harmonic mean of 24.1."]}, "run_times": {"this_property": ["r²SCAN single point with band energies, 10 runs (24 atoms, 84 k-points): from 35 s (bands at 32 k-points) to 4.0 min (bands at 546 k-points) on 16 vCPUs (Intel Xeon), summing to 21 min.", "BoltzTraP2, band interpolation and Boltzmann transport, 5 runs (24 atoms): from 3 s (13 bands, 32 irreducible k-points) to 9 s (14 bands, 1,092 irreducible k-points) on 4 vCPUs (AMD EPYC), summing to 23 s.", "Together these used 5.5 vCPU-hours."]}}